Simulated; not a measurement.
{"property": "formation energy and charge levels of a defect in a 2D semiconductor or insulator", "host": "monolayer SnS (puckered)", "formula": "SnS", "defect": "an adatom of Al", "symbol": "Al_ad", "series": ["Adatoms on monolayer SnS, with what is put in changing", "Monolayers with Al as an adatom, with the host changing"], "method": "Plane-wave PAW DFT in our DFT code, on a free-standing monolayer that repeats only in its plane, with no symmetry and no vibrations. r²SCAN+rVV10 made 90 rough relaxations in a cell of 48 sites at one k-point, from different sites, remade bonds, random moves and net spins, and from the lowest neutral shapes among 120 relaxations in the learned potential PET-MAD and in another. r²SCAN+rVV10 relaxed the lowest few at each charge in the main cell of 100 sites at Γ, and HSE06, which has no dispersion here, relaxed the lowest few of those, and each charge's shape at the next. r²SCAN+rVV10 also tried HSE06's lowest. rev-vdW-DF2 relaxed only r²SCAN+rVV10's lowest, or failing that HSE06's. Each of these three functionals has its own lattice, which is held. Forces were brought under 0.025 eV/Å. The charges from −2 to +2 were tried. The screened hybrid is a single point on HSE06's structure. It is r²SCAN with a share of exact exchange that follows the sheet's calculated screening, from 10% at short range to 100% at long range. Spin–orbit coupling is only in the values that name it, which are single points with any moment along the normal. Each listed charge's lowest state in the main cell was tested by our DFT code's search for lower electronic states. A charged cell is corrected to a lone defect by our own form of the dielectric-slab correction (after Komsa and others, Phys. Rev. X 4, 031044), with r²SCAN+rVV10's static polarisabilities and the far atoms' potentials.", "lab_check_and_known_error": "This kind missed its lab check for levels, sites and ionisation energies, and passed it for the type of doping. The levels were measured by tunnelling in Mo and W dichalcogenides on substrates, while these sheets are free, and are themselves uncertain by 0.1 to 0.35 eV. With spin–orbit shifts added, HSE06's one-electron levels missed 21 measured depths by 0.30 eV on average (14% of the gap, against a mark of 10%), mostly by being shallower, and ordered 87% of clearly different pairs rightly. Its charge transition levels missed 12 by 0.29 eV (15%), the screened hybrid's by 0.27 (14%), and both ordered only 55% rightly. HSE06 had the measured type of doping in 24 of 26 cases, and the site, shape or spin in 10 of 14, some of them measured on thicker crystals, and two hosts' ionisation energies missed by 3% on average. Before doubtful measurements were set aside those were 25 of 29, 10 of 15 and, for three hosts, 6%. No formation energy was checked against a measurement. In r²SCAN+rVV10, and mostly in Mo and W dichalcogenides, a cell about twice as large moved formation energies and levels by 0.02 eV on average (under 1% of the mean energy or gap), though a shallow carrier's can move by 0.2. In that functional VASP repeated 49 formation energies to 0.02 eV on average (0.7% of their mean size), and 99 levels to under 0.01 eV (0.3% of the gap). In 59 cases from across this kind, a search with three times the starts found an HSE06 state that was over 0.1 eV lower (4% of a typical gap) at 10 of 195 charges, by up to 0.85 eV, though at none in a Mo or W dichalcogenide.", "definitions": "A defect counts as named while its guests stay near their sites and no other atom leaves its own by most of a bond. Other defects of the same atoms, such as swaps, weren't searched in full. Charge transition levels are thermodynamic, between the lowest shapes and spins found at each charge, and include the weakly screened energy of charging a sheet in vacuum. Of the band gaps, only the screened hybrid's and G₀W₀'s have that energy too, so a level just beyond another method's edge (a negative depth) can be inside a free sheet's gap. The screened hybrid's depths can be a few tenths of an eV too large, as its gap is mostly wider than G₀W₀'s and lacks spin–orbit coupling. A substrate or a dielectric would narrow the gap, and make donors and acceptors shallower. A carrier spreads over the cell if its mean weight on the outer half of the atoms is over 60% of that on all. A charge that is only such a carrier isn't counted, and a method that doesn't hold a charge has no value for its levels. A defect that is positive at mid-gap acts as a donor, and one that is negative as an acceptor, while a neutral one may still be a deep trap. There two charges are given where a level lies within 0.1 eV, and a neutral defect's spread carrier counts as given up. The screening length is 2π times the in-plane polarisability. One-electron levels are Kohn–Sham eigenvalues above that method's valence band, aligned by the far atoms with no charge correction. They're among the ten bands on either side of the last filled one, less those that spread over the cell. Without spin or spin–orbit coupling each holds two electrons. HSE06's solid reservoirs have r²SCAN+rVV10's cells, which are scaled to its own minimum unless they hold layers, chains or molecules. In a limit that is rich in one of the host's elements, the monolayer sets the other's, and no further compound is considered. A method in which the monolayer is unstable against its elements has no such limits. Heights count from the bent sheet, and nearest atoms are in Å from the defect's middle, with z along the normal. Moments are Hirshfeld's. A small v is a vacancy.", "notes": ["Al_ad(-1) bends or strains the whole cell, so its energy depends on the cell's size.", "Al_ad(-2) bends or strains the whole cell, so its energy depends on the cell's size.", "Al_ad(-2) fits the model of its charge poorly, so its correction is less sure.", "The charge +3 wasn't tried, and may be stable too.", "In the screened hybrid the charge -2 isn't listed as stable, since it's the lowest only at Fermi levels where the perfect sheet itself traps carriers, or within 0.05 eV of those."], "host_values": {"lattice_constants_Å": {"HSE06": [3.965, 4.439], "r²SCAN+rVV10": [3.959, 4.353], "rev-vdW-DF2": [4.053, 4.243]}, "bonds_in_HSE06_Å": {"Sn–S": [2.57, 2.66]}, "band_gap_eV": {"HSE06": 2.23, "screened hybrid": 3.08, "r²SCAN+rVV10": 1.87, "rev-vdW-DF2": 1.51, "r²SCAN+rVV10 with spin–orbit coupling": 1.79, "G₀W₀ from r²SCAN, on HSE06's structure": 3.07}, "valence_band_from_the_vacuum_eV": {"HSE06": -5.21, "screened hybrid": -5.67, "r²SCAN+rVV10": -4.95, "rev-vdW-DF2": -4.79, "r²SCAN+rVV10 with spin–orbit coupling": -4.96}, "static_screening_length_in_r²SCAN+rVV10_Å": 79.6, "carriers_trapped_by_the_perfect_sheet": {"about": "In the same cells and methods, the sheet with no defect was searched for a pair of holes or of electrons that traps itself, from joined atoms and broken bonds, and in HSE06 for a single carrier, from a few distortions. A positive depth means that they are lower trapped than in the band, and a negative one that the state is metastable. No barrier to trapping was calculated, and none of this was checked against a measurement.", "states": [{"carriers": "an electron", "structure_in_HSE06": "Of the host's atoms, these have drawn together: S–Sn from 3.37 to 2.67 Å. Of the host's atoms, these have drawn apart: S–Sn from 2.66 to 3.12 Å, S–Sn from 2.66 to 3.15 Å and S–Sn from 2.66 to 3.26 Å. The sheet bends by 0.3 Å across the cell. The largest moment is 0.31 μB, on Sn.", "transition": "(0/-1)", "below_the_conduction_band_eV": {"HSE06": -0.44, "screened hybrid": -0.01}}, {"carriers": "two electrons", "structure_in_HSE06": "Of the host's atoms, these have drawn together: S–Sn from 3.37 to 2.61 Å, S–Sn from 3.37 to 2.69 Å, S–Sn from 3.37 to 2.75 Å and Sn–Sn from 4.16 to 3.01 Å. Of the host's atoms, these have drawn apart: S–Sn from 2.66 to 3.18 Å, S–Sn from 2.66 to 3.24 Å and S–Sn from 2.66 to 3.52 Å. The sheet bends by 0.4 Å across the cell.", "transition": "(0/-2)", "below_the_conduction_band_eV": {"HSE06": -0.16, "screened hybrid": 0.28, "r²SCAN+rVV10": -0.3}}, {"carriers": "a hole", "structure_in_HSE06": "No bond is made or broken. The sheet bends by 0.2 Å across the cell. The largest moment is 0.32 μB, on Sn.", "transition": "(+1/0)", "above_the_valence_band_eV": {"HSE06": -0.15, "screened hybrid": 0.23}}, {"carriers": "two holes", "structure_in_HSE06": "Of the host's atoms, these have drawn together: S–Sn from 3.37 to 2.60 Å (×2). Of the host's atoms, these have drawn apart: S–Sn from 2.66 to 3.47 Å (×2). The sheet bends by 0.5 Å across the cell.", "transition": "(+2/0)", "above_the_valence_band_eV": {"HSE06": -0.08, "screened hybrid": 0.26, "r²SCAN+rVV10": -0.36}}]}, "formation_energy_eV_per_formula_unit": {"HSE06": -0.82, "r²SCAN+rVV10": -0.77, "rev-vdW-DF2": -0.83}}, "formation_energy_when_neutral_eV": {"from fcc Al": {"HSE06": 1.84, "r²SCAN+rVV10": 1.92, "rev-vdW-DF2": 1.63}}, "energy_released_as_the_free_neutral_atom_joins_the_sheet_eV": {"HSE06": 1.59, "r²SCAN+rVV10": 1.82, "rev-vdW-DF2": 1.72}, "charge_with_the_Fermi_level_at_mid_gap": {"HSE06": "+1", "screened hybrid": "+1", "r²SCAN+rVV10": "+1", "rev-vdW-DF2": "+1"}, "charges_stable_within_the_gap": {"HSE06": [2, 1, -1], "screened hybrid": [2, 1, 0, -1]}, "charge_transition_levels": [{"transition": "(+2/+1)", "from_the_vacuum_eV": {"HSE06": -4.97, "screened hybrid": -4.95, "r²SCAN+rVV10": -4.94, "rev-vdW-DF2": -5.13, "r²SCAN+rVV10 with spin–orbit coupling": -4.96}, "above_the_valence_band_eV": {"HSE06": 0.24, "screened hybrid": 0.72, "r²SCAN+rVV10": 0.01, "rev-vdW-DF2": -0.34, "r²SCAN+rVV10 with spin–orbit coupling": 0.01}, "below_the_conduction_band_eV": {"HSE06": 1.99, "screened hybrid": 2.36, "r²SCAN+rVV10": 1.86, "rev-vdW-DF2": 1.85, "r²SCAN+rVV10 with spin–orbit coupling": 1.78}}, {"transition": "(+1/0)", "from_the_vacuum_eV": {"HSE06": -3.54, "screened hybrid": -3.67, "r²SCAN+rVV10": -3.63, "rev-vdW-DF2": -3.58, "r²SCAN+rVV10 with spin–orbit coupling": -3.65}, "above_the_valence_band_eV": {"HSE06": 1.67, "screened hybrid": 2.0, "r²SCAN+rVV10": 1.33, "rev-vdW-DF2": 1.21, "r²SCAN+rVV10 with spin–orbit coupling": 1.31}, "below_the_conduction_band_eV": {"HSE06": 0.56, "screened hybrid": 1.08, "r²SCAN+rVV10": 0.54, "rev-vdW-DF2": 0.3, "r²SCAN+rVV10 with spin–orbit coupling": 0.47}, "notes_on_the_results": {"caution": ["In HSE06 the charge 0 is never the lowest (negative U)."]}}, {"transition": "(0/-1)", "from_the_vacuum_eV": {"HSE06": -3.63, "screened hybrid": -3.61, "r²SCAN+rVV10": -3.54, "rev-vdW-DF2": -3.38, "r²SCAN+rVV10 with spin–orbit coupling": -3.56}, "above_the_valence_band_eV": {"HSE06": 1.59, "screened hybrid": 2.06, "r²SCAN+rVV10": 1.41, "rev-vdW-DF2": 1.41, "r²SCAN+rVV10 with spin–orbit coupling": 1.4}, "below_the_conduction_band_eV": {"HSE06": 0.65, "screened hybrid": 1.02, "r²SCAN+rVV10": 0.46, "rev-vdW-DF2": 0.09, "r²SCAN+rVV10 with spin–orbit coupling": 0.39}, "notes_on_the_results": {"caution": ["In HSE06 the charge 0 is never the lowest (negative U)."]}}, {"transition": "(-1/-2)", "caution": "Some of these results are doubtful; see the notes after them.", "from_the_vacuum_eV": {"HSE06": -2.61, "screened hybrid": -2.75, "r²SCAN+rVV10": -2.72, "rev-vdW-DF2": -2.68, "r²SCAN+rVV10 with spin–orbit coupling": -2.74}, "above_the_valence_band_eV": {"HSE06": 2.6, "screened hybrid": 2.93, "r²SCAN+rVV10": 2.23, "rev-vdW-DF2": 2.11, "r²SCAN+rVV10 with spin–orbit coupling": 2.22}, "below_the_conduction_band_eV": {"HSE06": -0.37, "screened hybrid": 0.16, "r²SCAN+rVV10": -0.36, "rev-vdW-DF2": -0.6, "r²SCAN+rVV10 with spin–orbit coupling": -0.43}, "notes_on_the_results": {"caution": ["In HSE06 and the screened hybrid the perfect sheet's own level for trapped electrons is deeper than this one or within 0.2 eV of it, so in this step the defect holds them little better, if at all. At the charge -2 the same atoms were 0.6 eV lower as another defect, in HSE06, which isn't counted."]}}, {"transition": "(+1/-1)", "from_the_vacuum_eV": {"HSE06": -3.58, "screened hybrid": -3.64, "r²SCAN+rVV10": -3.59, "rev-vdW-DF2": -3.48, "r²SCAN+rVV10 with spin–orbit coupling": -3.6}, "above_the_valence_band_eV": {"HSE06": 1.63, "screened hybrid": 2.03, "r²SCAN+rVV10": 1.37, "rev-vdW-DF2": 1.31, "r²SCAN+rVV10 with spin–orbit coupling": 1.36}, "below_the_conduction_band_eV": {"HSE06": 0.6, "screened hybrid": 1.05, "r²SCAN+rVV10": 0.5, "rev-vdW-DF2": 0.2, "r²SCAN+rVV10 with spin–orbit coupling": 0.43}}], "agreement_of_the_methods": "HSE06, r²SCAN+rVV10 and rev-vdW-DF2 agree on the sign of the formation energy from the elements, and span 0.29 eV, or 15% of the largest. HSE06, screened hybrid, r²SCAN+rVV10 and rev-vdW-DF2 agree on its charge at mid-gap. From the vacuum, the 4 functionals' (+2/+1) levels span 0.19 eV, or 9% of HSE06's gap. From the vacuum, the 4 functionals' (+1/0) levels span 0.13 eV, or 6% of HSE06's gap. From the vacuum, the 4 functionals' (0/-1) levels span 0.25 eV, or 11% of HSE06's gap. From the vacuum, the 4 functionals' (-1/-2) levels span 0.14 eV, or 6% of HSE06's gap. From the vacuum, the 4 functionals' (+1/-1) levels span 0.16 eV, or 7% of HSE06's gap.", "states": [{"charge": 2, "method": "HSE06", "net_spin_μB": 1, "structure": "One Al lies 0.84 Å beyond the sheet's outer plane of atoms, bridging two atoms, with 2 S at 2.29 Å and 1 Sn at 2.70 Å.", "largest_moments_μB": ["Al 0.62", "Sn 0.05", "S 0.05", "S 0.05"], "Bader_charges_e": ["Al +1.53"], "one_electron_levels_in_the_gap_eV": {"HSE06": ["0.15: up, filled, 48% on Al, 28% on S, 24% on Sn", "1.76: down, empty, 41% on Al, 32% on Sn, 28% on S"], "r²SCAN+rVV10 with spin–orbit coupling": ["0.04: filled", "1.39: empty"]}, "charge_correction_eV": 2.06, "nearest_atoms": ["Al 0.00 0.00 2.24", "S -1.86 0.70 1.11", "S 1.87 0.69 1.11", "Sn 0.00 -2.44 1.11", "Sn -0.01 3.06 1.35", "S 0.00 -1.72 -1.27"]}, {"charge": 1, "method": "HSE06", "net_spin_μB": 0, "structure": "One Al lies 1.42 Å beyond the sheet's outer plane of atoms, with 2 S at 2.59 Å and 2 Sn at 2.86 and 3.08 Å.", "Bader_charges_e": ["Al +0.85"], "one_electron_levels_in_the_gap_eV": {"HSE06": ["0.03: filled, 40% on S, 31% on Sn, 29% on Al"], "r²SCAN+rVV10 with spin–orbit coupling": ["0.02 (×2): filled"]}, "charge_correction_eV": 0.5, "nearest_atoms": ["Al 0.00 0.00 2.78", "S 1.83 0.58 1.04", "S -1.83 0.58 1.04", "Sn 0.00 -2.35 1.15", "Sn 0.00 2.68 1.28"], "next_states_found": [{"higher_by_eV": {"HSE06": 0.03}, "net_spin_μB": 0, "structure": "One Al lies 1.62 Å beyond the sheet's outer plane of atoms, with 1 S at 2.39 Å and 2 Sn at 3.03 Å."}]}, {"charge": 0, "method": "HSE06", "net_spin_μB": 1, "structure": "One Al lies 1.54 Å beyond the sheet's outer plane of atoms, with 1 S at 2.39 Å and 2 Sn at 2.91 and 2.98 Å.", "largest_moments_μB": ["Sn 0.30", "Al 0.26", "S 0.07", "Sn 0.06"], "Bader_charges_e": ["Al +0.63"], "one_electron_levels_in_the_gap_eV": {"HSE06": ["1.21: up, filled, 47% on Sn, 27% on S, 25% on Al", "0.08: down, filled, 40% on S, 30% on Al, 30% on Sn", "2.02: down, empty, 55% on Sn, 30% on S, 15% on Al"], "r²SCAN+rVV10 with spin–orbit coupling": ["0.03: filled", "1.14: filled", "1.64: empty"]}, "nearest_atoms": ["Al 0.00 0.00 3.06", "S -0.17 1.32 1.08", "Sn 1.67 -1.69 1.37", "Sn -2.05 -1.66 1.69", "Sn 1.86 3.02 1.50", "S -0.21 -3.49 1.18"], "next_states_found": [{"higher_by_eV": {"HSE06": 0.04}, "net_spin_μB": 1, "structure": "One Al lies 1.56 Å beyond the sheet's outer plane of atoms, with 1 S at 2.38 Å and 2 Sn at 2.96 Å."}, {"higher_by_eV": {"HSE06": 0.14}, "net_spin_μB": 1, "structure": "One Al lies 1.33 Å beyond the sheet's outer plane of atoms, bridging two atoms, with 2 S at 2.46 and 2.59 Å and 2 Sn at 2.89 and 3.06 Å. Of the host's atoms, these have drawn together: Sn–Sn from 3.96 to 3.18 Å. Of the host's atoms, these have drawn apart: S–Sn from 2.66 to 3.53 Å. The sheet bends by 0.2 Å across the cell."}]}, {"charge": -1, "method": "HSE06", "net_spin_μB": 0, "structure": "One Sn lies 0.57 Å beyond the sheet's outer plane of atoms, in a hollow, with 2 S at 2.59 and 2.70 Å, 1 Al at 2.68 Å and 1 Sn at 3.08 Å. One Al lies 0.22 Å beyond the sheet's outer plane of atoms, bridging two atoms, with 2 S at 2.32 and 2.48 Å and 2 Sn at 2.68 and 2.74 Å. A site of Sn is empty, and around it S–S is 3.88 (×2) and 4.50 Å, against 3.66 and 3.96 Å in the perfect sheet. Of the host's atoms, these have drawn together: S–Sn from 3.37 to 2.73 Å. Of the host's atoms, these have drawn apart: S–Sn from 2.66 to 3.34 Å. The sheet bends by 0.9 Å across the cell.", "Bader_charges_e": ["Sn +0.20", "Al +1.27"], "one_electron_levels_in_the_gap_eV": {"HSE06": ["0.68: filled, 56% on Sn, 28% on S, 16% on Al"], "r²SCAN+rVV10 with spin–orbit coupling": ["0.56 (×2): filled", "1.77 (×2): empty"]}, "charge_correction_eV": 0.46, "nearest_atoms": ["Sn 1.31 0.26 2.79", "Al -1.34 0.43 2.45", "S 0.01 -0.11 0.45", "S -1.92 2.57 1.76", "S 1.99 2.55 1.81", "Sn -3.70 -0.98 2.49", "Sn 4.04 -1.08 2.30", "S 2.31 -2.94 1.77", "S -2.19 -3.00 1.79", "Sn -1.93 1.55 -0.62", "S -3.83 -0.12 0.02", "Sn 1.96 1.57 -0.58", "Sn -1.99 -2.85 -0.73", "Sn 2.06 -2.84 -0.75", "S 3.92 -0.10 -0.08"], "next_states_found": [{"higher_by_eV": {"HSE06": 0.29}, "net_spin_μB": 0, "structure": "One Al lies 1.55 Å beyond the sheet's outer plane of atoms, with 1 S at 2.38 Å and 2 Sn at 2.88 Å. Of the host's atoms, these have drawn apart: S–Sn from 2.66 to 3.31 Å (×2). The sheet bends by 0.4 Å across the cell."}, {"higher_by_eV": {"HSE06": 0.39}, "net_spin_μB": 0, "structure": "One Sn lies 0.34 Å outwards and 1.06 Å sideways from a site of Sn, with 2 S at 2.57 and 2.74 Å and 1 Sn at 2.94 Å. From it, that site's other neighbours are 2 S at 3.40 and 4.05 Å. One Al lies 1.55 Å beyond the sheet's outer plane of atoms, with 1 S at 2.44 Å and 2 Sn at 2.94 and 2.97 Å. Of the host's atoms, these have drawn together: S–Sn from 3.37 to 2.76 Å. Of the host's atoms, these have drawn apart: S–Sn from 2.66 to 3.46 Å. The sheet bends by 0.4 Å across the cell."}]}, {"charge": -2, "method": "HSE06", "net_spin_μB": 1, "structure": "One Sn lies 0.28 Å outwards and 1.20 Å sideways from a site of Sn, with 2 S at 2.57 and 2.65 Å, 1 Al at 2.77 Å and 1 Sn at 2.99 Å. From it, that site's other neighbours are 2 S at 3.53 and 4.33 Å. One Al lies 1.18 Å beyond the sheet's outer plane of atoms, with 1 S at 2.35 Å and 2 Sn at 2.77 and 2.84 Å. Of the host's atoms, these have drawn together: S–Sn from 3.37 to 2.77 Å and S–Sn from 3.37 to 2.79 Å. Of the host's atoms, these have drawn apart: S–Sn from 2.66 to 3.21 Å and S–Sn from 2.66 to 3.39 Å. The sheet bends by 0.8 Å across the cell.", "largest_moments_μB": ["Al 0.52", "Sn 0.12", "Sn 0.08"], "Bader_charges_e": ["Sn +0.24", "Al +0.70"], "one_electron_levels_in_the_gap_eV": {"HSE06": ["0.72: up, filled, 57% on Sn, 25% on S, 19% on Al", "1.09: up, filled, 44% on Al, 38% on Sn, 18% on S", "0.85: down, filled, 57% on Sn, 24% on S, 19% on Al", "2.08: down, empty, 49% on Sn, 26% on S, 25% on Al"], "r²SCAN+rVV10 with spin–orbit coupling": ["0.61: filled", "0.72: filled", "0.89: filled", "1.65: empty"]}, "charge_correction_eV": 2.08, "nearest_atoms": ["Sn 1.12 0.06 2.30", "Al -1.39 0.73 3.24", "S 0.38 -0.25 -0.13", "S -1.67 2.36 1.56", "S 2.18 2.34 1.47", "Sn -3.47 -1.05 2.49", "Sn 3.90 -1.05 2.23", "S -1.88 -3.02 1.78", "S 2.47 -3.13 1.61", "Sn -1.68 1.28 -0.79", "Sn -1.75 -2.92 -0.74", "Sn 2.25 1.40 -0.96", "Sn 2.29 -3.02 -0.91", "S 4.13 -0.27 -0.22"], "next_states_found": [{"higher_by_eV": {"HSE06": 0.34}, "net_spin_μB": 1, "structure": "One Al lies 1.51 Å beyond the sheet's outer plane of atoms, in line with a site of Sn on the sheet's far side along the normal, with 1 S at 2.39 Å and 2 Sn at 2.85 Å. Of the host's atoms, these have drawn apart: S–Sn from 2.66 to 3.46 Å and S–Sn from 2.66 to 3.47 Å. The sheet bends by 0.5 Å across the cell."}]}], "lowest_neutral_shapes_of_the_search": [{"method": "r²SCAN+rVV10, roughly, in the small cell", "above_the_lowest_eV": 0.0, "net_spin_μB": 1, "structure": "One Al lies 1.53 Å beyond the sheet's outer plane of atoms, with 1 S at 2.37 Å and 2 Sn at 2.87 and 2.98 Å."}, {"method": "r²SCAN+rVV10, roughly, in the small cell", "above_the_lowest_eV": 0.2, "net_spin_μB": 1, "structure": "One Al lies 1.27 Å beyond the sheet's outer plane of atoms, bridging two atoms, with 2 S at 2.44 and 2.55 Å and 2 Sn at 2.84 and 3.01 Å. Of the host's atoms, these have drawn together: S–Sn from 3.31 to 2.78 Å and Sn–Sn from 3.96 to 3.13 Å. Of the host's atoms, these have drawn apart: S–Sn from 2.67 to 3.56 Å."}], "run_times": ["r²SCAN+rVV10 single point in our DFT code (48 atoms): 20 s on 4 vCPUs (AMD EPYC).", "r²SCAN+rVV10 rough relaxations of the search, up to eight in turn, in our DFT code, 16 runs (49 atoms): 39 to 5,653 s each on 4 vCPUs (AMD EPYC 9755).", "relaxations with a learned potential, and not DFT (49 atoms): 3 s on one shared H100.", "relaxations with the learned potential PET-MAD, and not DFT (49 atoms): 98 s on 16 vCPUs (AMD EPYC).", "r²SCAN+rVV10 single point in our DFT code, 7 runs (100 to 101 atoms): 27 to 140 s each on 16 vCPUs (AMD EPYC, AMD EPYC 9755, Intel Xeon 6975P-C, Intel Xeon Platinum 8488C).", "r²SCAN+rVV10 relaxation in our DFT code, 14 runs (101 atoms): 94 to 614 s each on 16 vCPUs (AMD EPYC 9755, Intel Xeon 6975P-C).", "HSE06 single point in our DFT code (100 atoms): 14 s on one H100.", "HSE06 relaxation in our DFT code, 22 runs (101 atoms): 13 to 30 s each on one H100.", "HSE06 search for a lower electronic state in our DFT code, 6 runs (101 atoms): 27 to 47 s each on one H100.", "r²SCAN+rVV10 search for a lower electronic state in our DFT code, 6 runs (101 atoms): 191 to 324 s each on 16 vCPUs (AMD EPYC 9755, Intel Xeon 6975P-C, Intel Xeon Platinum 8488C).", "screened hybrid single point in our DFT code (100 atoms): 29 s on one H100.", "screened hybrid single point with a search for a lower electronic state in our DFT code, 5 runs (101 atoms): 36 to 95 s each on one H100.", "rev-vdW-DF2 single point in our DFT code (100 atoms): 29 s on 16 vCPUs (AMD EPYC).", "rev-vdW-DF2 relaxation with a search for a lower electronic state in our DFT code, 5 runs (101 atoms): 112 to 343 s each on 16 vCPUs (AMD EPYC 9755, Intel Xeon 6975P-C).", "r²SCAN+rVV10 spin–orbit single point in our DFT code (100 atoms): 15 s on one H200.", "r²SCAN+rVV10 spin–orbit single point with a search for a lower electronic state in our DFT code, 5 runs (101 atoms): 12 to 27 s each on one H100."]}